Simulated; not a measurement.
{"formula": "CaIr2Al3", "space_group": "Cmcm", "property": "relaxed structure and formation energy", "method": {"name": "r²SCAN", "program": "our DFT code", "known_error": "On alloys and other crystals with few anions or none in our tests, it missed measured formation enthalpies by 0.05 eV per atom and volumes by 1.5% on average. Its competing phases and elements may have used any of our builds. Put on one zero, their energies agreed within 0.13 meV per atom in nine of ten, but about one magnetic run in fifty ended in another state."}, "notes": ["A learned potential took the relaxation's first steps, and DFT finished it. No distortion of lower symmetry was looked for, except any that an order of spins or orbitals brings, so the crystal may be unstable against one.", "The values with spin–orbit coupling rest on a further run, with no atom moved. All the others leave it out. In our tests on six compounds, our DFT code and VASP differed by 0.01 eV per atom on average in the coupling's effect on the formation energy.", "The hull is built from a list of measured and predicted phases of these elements, in the same method. Most of those were relaxed by a learned potential and then loosely by DFT, which in a few left the potential's cell as it was.", "In our tests the cohesive energies of 22 transition metals missed by 0.4 eV per atom on average, and a compound carries its elements' errors in proportion.", "The states at the Fermi level are averaged over about 0.1 eV.", "A label such as Al1 counts that element's sites, in the structure's order.", "The formation energy is relative to fcc Ca, fcc Ir and fcc Al.", "Our list of phases has no other structure of this formula, so none was compared."], "structure": {"cell": {"a": 9.761, "b": 7.963, "c": 5.595}, "sites": [["Ca", "4c", 0, 0.1444, 0.25], ["Ir", "8e", 0.2897, 0, 0], ["Al", "4c", 0, 0.5396, 0.25], ["Al", "8g", 0.1925, 0.7731, 0.25]], "relaxed_in": "r²SCAN", "before_relaxation": {"source": "a calculated one from the Alexandria database", "space_group": "Cmcm", "cell": {"a": 9.74, "b": 8.056, "c": 5.629}, "sites": [["Ca", "4c", 0, 0.1429, 0.25], ["Ir", "8e", 0.2874, 0, 0], ["Al", "4c", 0, 0.5351, 0.25], ["Al", "8g", 0.1907, 0.7723, 0.25]]}}, "values": {"formation_energy_eV_per_atom": -0.823, "energy_above_hull_meV_per_atom": 50, "cohesive_energy_eV_per_atom": 5.34, "band_gap_eV": 0.0, "states_at_fermi_level_per_eV_per_atom": 0.4, "unenhanced_sommerfeld_coefficient_mJ_per_K2_per_mol_of_atoms": 0.95, "density_g_per_cm3": 7.72, "volume_Å3_per_atom": 18.12, "magnetic_order": "none", "formation_energy_with_spin_orbit_eV_per_atom": -0.806, "band_gap_with_spin_orbit_eV": 0.0, "states_at_fermi_level_with_spin_orbit_per_eV_per_atom": 0.41, "dimensions_of_bonding": 3, "is_polar": false, "nearest_neighbours_Å": {"Ir–Al": 2.47, "Ca–Al": 3.15}, "neighbours": {"Ca": "9 Al at 3.15 to 3.50 Å, 4 Ir at 3.36 Å and 2 Ca at 3.62 Å", "Ir": "6 Al (2 at 2.47, 2 at 2.50 and 2 at 2.59 Å), 2 Ir at 2.80 Å and 2 Ca at 3.36 Å", "Al1": "4 Ir at 2.50 Å, 4 Al (2 at 2.64 and 2 at 2.87 Å) and 1 Ca at 3.15 Å", "Al2": "4 Ir (2 at 2.47 and 2 at 2.59 Å), 3 Al (1 at 2.64 and 2 at 3.04 Å) and 4 Ca (1 at 3.17, 2 at 3.43 and 1 at 3.50 Å)"}, "lowest_mixture_of_other_formulas": [{"formula": "Ca6Ir7Al16", "space_group": "Fm-3m", "share_of_atoms": 0.537, "formation_energy_eV_per_atom": -0.821, "structure_is_by_analogy": true}, {"formula": "IrAl", "space_group": "Pm-3m", "share_of_atoms": 0.296, "formation_energy_eV_per_atom": -1.037, "structure_is_from": "the Materials Project"}, {"formula": "CaIrAl", "space_group": "P4/nmm", "share_of_atoms": 0.167, "formation_energy_eV_per_atom": -0.751, "structure_is_from": "our own calculations"}], "energy_above_that_mixture_meV_per_atom": 50}, "notes_on_the_results": {"notes": ["The relaxed crystal is itself among the listed phases, one from Alexandria.", "No lower state came from starting with parallel or opposed spins."]}, "run_times": {"relaxation_and_ground_state": ["The learned potential PET-MAD, first guess at the structure, which DFT may not use (12 atoms): 10 s on 4 vCPUs (AMD EPYC).", "Our DFT code, r²SCAN single point, 8 runs (12 atoms): from 9 s (192 k-points, light settings) to 26 s (160 k-points, spin-polarised, light settings) on 4 vCPUs (AMD EPYC), summing to 2.3 min.", "Our DFT code, r²SCAN single point, 4 runs: from 9 s (12 atoms, 420 k-points) to 18 s (24 atoms, 96 k-points, spin-polarised, light settings) on 16 vCPUs (AMD EPYC), summing to 50 s.", "Our DFT code, r²SCAN relaxation (12 atoms, 180 k-points, 6 steps): 11 s on 16 vCPUs (AMD EPYC).", "Our DFT code, r²SCAN single point with band energies (12 atoms, 200 k-points, bands at 197 k-points): 12 s on 16 vCPUs (AMD EPYC).", "Our DFT code, r²SCAN single point with density of states (12 atoms, 90 k-points, 720-point k-mesh for the density of states): 11 s on 16 vCPUs (AMD EPYC).", "Our DFT code, r²SCAN+SOC single point with density of states (12 atoms, 90 k-points, 720-point k-mesh for the density of states): 30 s on 16 vCPUs (AMD EPYC).", "Together these used 40 vCPU-minutes."]}}